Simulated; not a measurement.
{"formula": "LaPdBi", "space_group": "F-43m", "property": "the elastic constants, and the bulk, shear and Young's moduli", "method": {"name": "small strains, starting from the crystal as relaxed in r²SCAN+D4", "program": "our DFT code", "run_in": "r²SCAN+D4", "as_run": ["Our DFT code strained the relaxed crystal, in r²SCAN+D4."], "in_general": "The cell is strained slightly along each independent direction, its atoms are relaxed, and the elastic constants are read from the stresses, in the ground state's own method and magnetic order. The moduli are Hill's means for a dense polycrystal at 0 K. They say how a perfect crystal gives at first, and nothing of when it yields or breaks. Our DFT code, VASP or ABINIT gives the forces and stresses, and our own scripts fit the constants to them. Outside our DFT code they also relax the atoms, and they correct VASP's stress for its cutoff."}, "notes": ["Our DFT code strained the relaxed crystal, in r²SCAN+D4."], "values": {"bulk_modulus_in_GPa": 78, "shear_modulus_in_GPa": 36, "Young's_modulus_in_GPa": 93}, "structure": {"cell": {"a": 6.903}, "sites": [["La", "4a", 0, 0, 0], ["Pd", "4c", 0.25, 0.25, 0.25], ["Bi", "4b", 0.5, 0.5, 0.5]], "relaxed_in": "r²SCAN+D4", "starting_structure": "a calculated one from the Materials Project"}, "notes_on_the_results": {"notes": ["Elastic constants in GPa (atoms relaxed under strains of about 1%): C₁₁ = 138, C₁₂ = 48.2, C₄₄ = 30.6.", "A polycrystal, by Hill's mean: bulk modulus 78.1 GPa, shear modulus 35.7 GPa, Young's modulus 92.9 GPa, Poisson's ratio 0.30.", "A scan of these strained cells with the program dftd4 found no sharp step in D4."]}, "run_times": {"this_calculation": ["Our DFT code, r²SCAN+D4 relaxation in a fixed cell for the elastic constants, 2 runs (3 atoms, 15×15×15 k-mesh): 37 s (4 steps) and 41 s (5 steps) on 16 vCPUs (AMD EPYC).", "Our DFT code, r²SCAN+D4 relaxation in a fixed cell for the elastic constants (3 atoms, 15×15×15 k-mesh, 1 step): 9 s on 4 vCPUs (AMD EPYC).", "dftd4, D4 dispersion coefficients under strain (3 atoms): 2 s on 4 vCPUs (AMD EPYC).", "Together these used 22 vCPU-minutes."]}}